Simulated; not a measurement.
{"formula": "Ta8W2Ru", "space_group": "C2/m", "property": "Mössbauer parameters", "of": {"nucleus": "99Ru"}, "method": {"name": "r²SCAN", "program": "dft", "known_error": "In our tests its isomer shifts missed 11 measured ones by 0.06 mm/s on average, of a range of 1.9."}, "notes": ["The parameters are for atoms at rest. Velocities are for the γ ray of 89.4 keV. The coupling is eQVzz, for the excited level's tabulated quadrupole moment Q of +231 mb (Stone, IAEA, INDC(NDS)-0833, 2021).", "The isomer shift is against Ru metal, from the density at the nucleus by a straight line that is fitted to the measured shifts of 11 sites. Four of those are complex ions, which we calculated in salts of our own choice. We haven't compared this nucleus's calculated couplings with measured ones.", "Spin–orbit coupling is left out, which can move the gradients at and beside Ta and W. In our tests it moved some heavy elements' by next to nothing, and Bi's in Bi₂Se₃ by over half."], "values": {"sites": {"Ru": {"isomer_shift_mm_per_s": 0.01, "quadrupole_coupling_mm_per_s": 0.17, "Vzz_1e21_V_per_m2": 2.24, "asymmetry": 0.3, "Vzz_axis": "at 51° to its shortest bond (to Ta)"}}}, "structure": {"cell": {"a": 13.386, "b": 4.599, "c": 7.082, "beta": 120.36}, "sites": [["Ta", "4i", 0.0942, 0, 0.4512], ["Ta", "4i", 0.1804, 0, 0.9172], ["Ta", "4i", 0.3641, 0, 0.8147], ["Ta", "4i", 0.4503, 0, 0.2747], ["W", "4i", 0.2747, 0, 0.3649], ["Ru", "2a", 0, 0, 0]], "relaxed_in": "r²SCAN", "starting_structure": "a guess, made by putting other elements into another crystal's structure, and relaxing or resizing it with learned potentials"}, "ground_state": {"method": "r²SCAN", "program": "dft", "energy_above_hull_meV_per_atom": 2, "magnetic_order": "none"}, "notes_on_the_results": {"notes": ["By Löwdin's projections, Ru's d orbitals hold 7.26 electrons, and dxy + dx²−y² − (dxz + dyz)/2 − dz² is +0.03, with z along the axis of Vzz. These counts move charge from anions to cations, so they compare only between sites with like neighbours, and to about 0.03 electron. A positive imbalance makes Vzz more positive, but uneven p orbitals, which aren't counted, often outweigh it."]}, "run_times": {"this_property": ["r²SCAN single point with electric field gradients, 2 runs (11 atoms): 12 s (525 k-points) and 21 s (1,080 k-points) on 16 vCPUs (AMD EPYC).", "r²SCAN single point (11 atoms, 525 k-points): 21 s on 16 vCPUs (AMD EPYC).", "Together these used 14 vCPU-minutes."]}}